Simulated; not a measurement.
{"formula": "Sr2MgSn8", "space_group": "P4/mmm", "property": "plasma frequency and Fermi velocity", "method": {"name": "r²SCAN", "program": "The DFT code and BoltzTraP2 26.3.1", "known_error": "In our tests on 28 metals, its plasma frequencies missed the measured ones by 13% in the median and were mostly too high, most of all in the magnets Fe and FeSn, at 1.7 and 2.6 times the measured."}, "notes": ["BoltzTraP2 interpolated the bands from 7790 irreducible k-points. The sums over the Fermi surface are at 300 K, without spin–orbit coupling. The plasma frequency is Drude's, unscreened. All electrons are taken to have one mean free path λ, which isn't calculated. Correlations that make electrons heavier are left out.", "The remaining notes are on the crystal's structure and ground state.", "r²SCAN puts grey tin, the reference for Sn, about 0.1 eV per atom too far below white tin, the metal (against the real difference in Mehl et al., arXiv:2010.07168). So a metal's formation energy can be about 0.1 eV too high for each Sn atom, as our fit to measured intermetallics also finds, with a wide scatter. That changes its energy above the hull only where elemental Sn is a competing phase."], "structure": {"cell": {"a": 4.915, "c": 12.883}, "sites": [["Sr", "2g", 0, 0, 0.3105], ["Mg", "1a", 0, 0, 0], ["Sn", "2e", 0, 0.5, 0.5], ["Sn", "2h", 0.5, 0.5, 0.3224], ["Sn", "4i", 0, 0.5, 0.1271]], "relaxed_in": "r²SCAN", "starting_structure": "a calculated one from the Alexandria database"}, "values": {"plasma_frequency_eV": 5.69, "rms_fermi_velocity_1e5_m_per_s": 8.43, "resistivity_times_mean_free_path_1e-16_ohm_m2": 13.9}, "ground_state": {"method": "r²SCAN", "program": "dft", "energy_above_hull_meV_per_atom": 127, "magnetic_order": "none"}, "notes_on_the_results": {"notes": ["On their own k-mesh, these sums have 0.49 states per eV and atom at the Fermi level.", "The resistivity times λ is 14.5 × 10⁻¹⁶ Ω m² in the ab plane and 12.9 along c, with a harmonic mean of 13.9."]}, "run_times": {"this_property": ["r²SCAN single point with band energies (11 atoms, 144 k-points, bands at 40 k-points): 22 s on 4 vCPUs (AMD EPYC).", "r²SCAN single point with band energies, 16 runs (11 atoms, 144 k-points): from 14 s (bands at 84 k-points) to 85 s (bands at 1,947 k-points) on 16 vCPUs (AMD EPYC), summing to 12 min.", "BoltzTraP2, band interpolation and Boltzmann transport, 6 runs (11 atoms, 7 bands): from 6 s (40 irreducible k-points) to 71 s (2,850 irreducible k-points) on 4 vCPUs (Intel Xeon), summing to 2.1 min.", "BoltzTraP2, band interpolation and Boltzmann transport (11 atoms, 7 bands, 7,790 irreducible k-points): 5.5 min on 32 vCPUs (AMD EPYC).", "Together these used 6.2 vCPU-hours."]}}